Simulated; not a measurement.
{"material": "amorphous SiO₂/largely crystalline HfO₂ with an oxide layer of 75% Na and 25% Ti", "family": "dipole layers between amorphous silica and largely crystalline hafnia", "design": {"dopant": "Ti", "codopant": "Na", "share": 75}, "added_cations_1e14_per_cm2": {"Na": 5.44, "Ti": 1.81}, "method": "Learned potentials made this structure. NEP89 quenched the two films, and PET-MAD relaxed them, and then, with every mass set to 25 u, melted the middle of the stack at 5000 K, held it at 3200 K for 4.5 ps, cooled it to 1400 K in 9 ps and then to 100 K, and relaxed it. r²SCAN at 500 eV (PAW, Γ point, dipole correction) then relaxed it for up to 12 steps, towards 0.12 eV/Å. Atoms tagged 0 stayed where the potentials put them, and those tagged 2 moved as one body. The undoped stacks' and crystalline oxides' values were calculated beforehand in the DFT code, with the same PAW files. A threshold shift is the vacuum step of a blank, which is the same stack with a layer of HfO₂, less this stack's.", "check_against_measurements": "This method missed its check: for six elements, differences between mean shifts were 0.32 V off, where 0.25 was allowed and predicting no change gives 0.44. That supports a large change's direction, and not its size. The other quantities are unchecked. No measured shift was compared for Na. Measured with Ti alone, in other stacks: about +0.25 V for 1 nm of its oxide (Maeng et al., Applied Physics Letters 96, 082905, 2010).", "limits": "There is no silicon channel, gate metal or fixed charge, and the layer was put at the interface by hand. The potentials have no explicit long-range electrostatics. PET-MAD's energies favour large dipoles more than r²SCAN's do, so it probably exaggerates differences between layers. The slab's free faces can set its gap. The melt's height is fixed by an assumed volume for each oxide, which the added thickness mostly repeats.", "note": "This is one small glass. Its step scatters from glass to glass by 0.6 to 1.2 V, depending on the layer, so only the mean of many is a prediction. A state's shares are as the DFT code divides it among the atoms, and another division would give other shares.", "zero_of_the_shifts": "The blank only adds HfO₂ to HfO₂, which should shift nothing, yet its vacuum step lies 0.26 ± 0.05 V from that of the stack with no layer, for an unknown cause. So the zero of these shifts is unsure by about that much, and those from the blank were mostly more negative than the measured ones.", "threshold_shift_of_all_cells_V": {"mean": -1.309, "standard_error": 0.075, "cells": 128, "mean_from_the_stack_with_no_layer": -1.045}, "r2SCAN": {"vacuum_step_hafnia_less_silica_eV": 0.609, "slab_gap_eV": 3.374, "highest_filled_state_shares": {"Si": 0.0, "O": 0.95, "Hf": 0.05, "Na": 0.0, "Ti": 0.0}, "lowest_empty_state_shares": {"Si": 0.01, "O": 0.18, "Hf": 0.01, "Na": 0.0, "Ti": 0.79}, "threshold_shift_V": -1.571, "largest_force_left_eV_per_angstrom": 0.087, "dopants": {"Na": {"effective_coordination_number": 3.4, "oxygen_bond_angstrom": 2.358, "share_of_its_oxygens_on_Si": 0.3, "share_of_its_oxygens_on_Hf": 0.7}, "Ti": {"effective_coordination_number": 4.22, "oxygen_bond_angstrom": 1.869, "share_of_its_oxygens_on_Si": 0.25, "share_of_its_oxygens_on_Hf": 0.62}}, "Si_O_Si_bridges": 46, "oxygens_on_one_Si": 4, "O_O_bonds": 0}, "structure_from_the_learned_potentials": {"cell_angstrom": [10.5, 10.5, 28.0], "elements": "Si O Si O O Si Si O Si O O O O Si O Si O O O O Si O Si O O Si Si Si O O O O Si O O Si O O O Si O O O Si O Si O O O O O O O Si Si O O O O O O O Si Si Si O Si O O Si O O Hf Hf Hf Hf Hf O O O Hf Hf O Hf Hf O O O O O O Hf O O O O O O Hf Hf O Hf O O O O O O Hf O O O Hf O Hf O Hf Hf O O O O O Hf O Hf O O O O O Hf Hf O Hf Hf O O O O O O O O Na Na Ti Na O O Na Ti Na O O Na O O O", "tags": "111100101001000000000101111000010101001010100010101100110001111111110011222122222111221121121212111112121112121222121121221212121221122121112122111111111111111", "positions_angstrom": [[7.072, 4.751, 9.1], [4.729, 2.613, 11.947], [0.706, 1.717, 11.202], [10.067, 1.068, 12.193], [0.617, 8.298, 5.758], [5.634, 7.336, 8.438], [5.239, 4.137, 11.566], [6.863, 6.361, 8.888], [0.935, 8.247, 12.269], [8.092, 10.269, 7.834], [0.619, 5.64, 5.893], [5.207, 8.291, 9.688], [3.835, 1.949, 5.267], [0.667, 4.243, 6.724], [4.625, 6.351, 7.612], [8.202, 0.136, 6.24], [4.425, 3.103, 7.509], [7.179, 9.641, 5.428], [0.771, 4.534, 8.322], [8.822, 2.155, 8.468], [4.677, 1.736, 8.347], [5.793, 4.233, 10.017], [8.435, 2.931, 7.101], [2.779, 9.374, 9.52], [6.425, 4.519, 12.61], [3.01, 6.384, 11.432], [3.745, 1.51, 11.225], [1.352, 7.004, 6.354], [7.817, 1.752, 6.117], [5.42, 7.312, 5.266], [9.778, 3.491, 6.401], [0.558, 8.743, 10.615], [3.579, 0.453, 5.91], [7.877, 2.398, 12.56], [2.006, 3.444, 6.291], [4.013, 9.033, 10.519], [9.753, 10.49, 5.759], [1.272, 7.04, 7.987], [3.775, 7.814, 11.559], [5.799, 8.831, 5.832], [4.311, 10.456, 11.308], [2.869, 7.014, 5.805], [2.232, 1.746, 11.813], [7.788, 0.97, 8.882], [6.238, 1.427, 8.671], [0.658, 9.84, 6.255], [8.367, 4.405, 9.988], [2.009, 0.063, 5.701], [10.464, 5.86, 10.286], [0.725, 9.852, 7.864], [8.076, 0.619, 10.45], [1.955, 9.36, 12.885], [3.978, 0.544, 7.488], [3.627, 3.347, 6.113], [9.7, 4.541, 10.878], [0.829, 0.776, 9.9], [5.976, 8.555, 7.425], [4.214, 4.76, 5.514], [7.401, 4.099, 7.624], [1.666, 6.729, 12.262], [10.074, 8.108, 13.061], [3.781, 1.91, 9.672], [7.87, 3.935, 13.154], [1.144, 5.887, 9.141], [8.412, 0.956, 12.048], [4.023, 5.191, 11.89], [1.194, 9.756, 9.444], [9.13, 4.743, 12.402], [4.566, 9.791, 5.35], [4.319, 6.324, 6.01], [0.183, 3.235, 10.871], [2.559, 5.95, 9.926], [6.816, 4.43, 21.202], [9.403, 2.676, 22.301], [4.152, 9.679, 22.293], [2.555, 4.433, 17.495], [9.405, 9.676, 22.298], [8.256, 0.93, 22.726], [5.406, 6.177, 20.718], [2.685, 6.178, 20.913], [1.569, 4.429, 21.205], [5.168, 6.166, 18.579], [6.588, 4.466, 19.013], [10.387, 2.659, 18.577], [9.402, 6.175, 22.3], [5.447, 4.432, 22.677], [1.298, 4.4, 19.08], [1.195, 2.774, 16.996], [0.196, 7.931, 22.667], [1.286, 7.907, 19.031], [6.469, 6.167, 17.005], [1.569, 7.93, 21.197], [7.343, 0.834, 15.278], [8.255, 4.429, 22.729], [3.705, 9.677, 17.106], [0.196, 4.425, 22.674], [6.464, 2.751, 17.083], [6.438, 9.648, 17.096], [2.549, 7.901, 17.331], [2.557, 0.92, 17.259], [4.017, 0.971, 18.766], [6.818, 7.924, 21.198], [8.981, 6.186, 16.905], [2.682, 2.681, 20.917], [3.725, 2.746, 16.96], [8.963, 2.66, 17.025], [1.258, 6.112, 17.086], [0.158, 2.671, 20.719], [5.129, 2.686, 18.588], [7.937, 6.175, 20.907], [9.257, 7.922, 18.756], [5.403, 2.687, 20.717], [6.819, 0.929, 21.199], [2.682, 9.68, 20.905], [10.377, 9.679, 18.575], [5.445, 0.931, 22.666], [7.769, 0.927, 17.352], [5.106, 9.675, 18.596], [8.256, 7.922, 22.726], [9.267, 4.445, 18.756], [7.931, 2.681, 20.912], [3.006, 7.933, 22.724], [6.538, 0.944, 19.028], [4.153, 2.681, 22.303], [3.758, 6.091, 16.998], [1.566, 0.929, 21.199], [7.515, 8.195, 15.126], [3.006, 0.928, 22.724], [4.016, 4.421, 18.908], [0.154, 9.68, 20.713], [5.446, 7.93, 22.67], [7.774, 7.941, 17.293], [7.805, 4.438, 17.31], [3.005, 4.432, 22.734], [4.154, 6.18, 22.303], [10.372, 6.198, 18.549], [5.405, 9.675, 20.71], [2.566, 0.596, 15.15], [5.051, 9.621, 14.206], [8.066, 4.156, 14.711], [0.161, 6.174, 20.72], [1.307, 0.961, 18.975], [0.196, 0.924, 22.673], [7.928, 9.676, 20.916], [10.141, 2.844, 15.198], [5.106, 7.084, 15.281], [3.151, 9.593, 14.369], [8.663, 8.552, 11.362], [6.557, 7.891, 19.016], [7.787, 10.204, 12.838], [10.43, 9.384, 15.071], [6.863, 9.788, 14.527], [9.106, 6.491, 14.47], [2.765, 8.09, 15.236], [1.189, 9.635, 17.066], [5.472, 2.335, 15.132], [4.024, 7.881, 18.791], [8.984, 9.704, 16.987], [9.27, 0.925, 18.82]]}, "structure_after_r2SCAN": {"cell_angstrom": [10.5, 10.5, 28.0], "elements": "Si O Si O O Si Si O Si O O O O Si O Si O O O O Si O Si O O Si Si Si O O O O Si O O Si O O O Si O O O Si O Si O O O O O O O Si Si O O O O O O O Si Si Si O Si O O Si O O Hf Hf Hf Hf Hf O O O Hf Hf O Hf Hf O O O O O O Hf O O O O O O Hf Hf O Hf O O O O O O Hf O O O Hf O Hf O Hf Hf O O O O O Hf O Hf O O O O O Hf Hf O Hf Hf O O O O O O O O Na Na Ti Na O O Na Ti Na O O Na O O O", "tags": "111100101001000000000101111000010101001010100010101100110001111111110011222122222111221121121212111112121112121222121121221212121221122121112122111111111111111", "positions_angstrom": [[7.056, 4.747, 9.091], [4.738, 2.573, 11.916], [0.7, 1.671, 11.203], [10.061, 1.075, 12.234], [0.617, 8.298, 5.758], [5.634, 7.336, 8.438], [5.215, 4.094, 11.5], [6.863, 6.361, 8.888], [0.923, 8.182, 12.115], [8.092, 10.269, 7.834], [0.619, 5.64, 5.893], [5.216, 8.297, 9.674], [3.835, 1.949, 5.267], [0.667, 4.243, 6.724], [4.625, 6.351, 7.612], [8.202, 0.136, 6.24], [4.425, 3.103, 7.509], [7.179, 9.641, 5.428], [0.771, 4.534, 8.322], [8.822, 2.155, 8.468], [4.677, 1.736, 8.347], [5.754, 4.202, 9.944], [8.435, 2.931, 7.101], [2.776, 9.317, 9.496], [6.432, 4.528, 12.471], [3.015, 6.337, 11.386], [3.727, 1.488, 11.196], [1.352, 7.004, 6.354], [7.817, 1.752, 6.117], [5.42, 7.312, 5.266], [9.778, 3.491, 6.401], [0.521, 8.6, 10.461], [3.579, 0.453, 5.91], [7.834, 2.354, 12.427], [2.006, 3.444, 6.291], [3.999, 9.002, 10.516], [9.753, 10.49, 5.759], [1.272, 7.04, 7.987], [3.818, 7.739, 11.519], [5.799, 8.831, 5.832], [4.31, 10.45, 11.234], [2.869, 7.014, 5.805], [2.229, 1.769, 11.777], [7.788, 0.97, 8.882], [6.238, 1.427, 8.671], [0.658, 9.84, 6.255], [8.349, 4.404, 9.972], [2.009, 0.063, 5.701], [10.463, 5.821, 10.266], [0.725, 9.852, 7.864], [8.118, 0.599, 10.406], [1.938, 9.346, 12.596], [3.978, 0.544, 7.488], [3.627, 3.347, 6.113], [9.709, 4.489, 10.832], [0.813, 0.693, 9.935], [5.976, 8.555, 7.425], [4.214, 4.76, 5.514], [7.401, 4.099, 7.624], [1.653, 6.665, 12.162], [10.057, 8.039, 12.879], [3.762, 1.921, 9.65], [7.83, 3.877, 13.022], [1.148, 5.885, 9.138], [8.405, 0.886, 12.011], [3.999, 5.124, 11.853], [1.188, 9.693, 9.43], [9.148, 4.667, 12.356], [4.566, 9.791, 5.35], [4.319, 6.324, 6.01], [0.169, 3.174, 10.809], [2.588, 5.911, 9.868], [6.673, 4.301, 20.618], [9.261, 2.547, 21.717], [4.01, 9.55, 21.709], [2.44, 4.305, 16.94], [9.263, 9.547, 21.714], [8.114, 0.801, 22.142], [5.264, 6.048, 20.134], [2.542, 6.05, 20.329], [1.427, 4.3, 20.621], [5.041, 6.027, 18.011], [6.426, 4.334, 18.448], [10.267, 2.531, 18.029], [9.26, 6.046, 21.716], [5.304, 4.303, 22.093], [1.16, 4.278, 18.502], [1.095, 2.633, 16.445], [0.054, 7.802, 22.083], [1.15, 7.782, 18.44], [6.358, 6.024, 16.462], [1.427, 7.801, 20.613], [7.2, 0.8, 14.826], [8.113, 4.3, 22.145], [3.602, 9.556, 16.369], [0.053, 4.296, 22.09], [6.344, 2.628, 16.547], [6.29, 9.489, 16.405], [2.408, 7.733, 16.745], [2.417, 0.832, 16.714], [3.889, 0.805, 18.159], [6.676, 7.795, 20.614], [8.879, 6.079, 16.405], [2.54, 2.552, 20.333], [3.62, 2.64, 16.418], [8.881, 2.499, 16.481], [1.133, 5.974, 16.508], [0.015, 2.542, 20.135], [5.001, 2.572, 18.031], [7.794, 6.046, 20.323], [9.132, 7.808, 18.218], [5.261, 2.558, 20.133], [6.677, 0.8, 20.615], [2.54, 9.551, 20.321], [10.25, 9.554, 18.007], [5.303, 0.802, 22.082], [7.668, 0.854, 16.83], [4.98, 9.538, 17.976], [8.114, 7.793, 22.142], [9.141, 4.306, 18.193], [7.789, 2.552, 20.328], [2.863, 7.804, 22.14], [6.388, 0.772, 18.439], [4.011, 2.552, 21.719], [3.648, 5.936, 16.434], [1.424, 0.8, 20.615], [7.429, 7.962, 14.628], [2.863, 0.799, 22.14], [3.869, 4.298, 18.364], [0.012, 9.551, 20.129], [5.304, 7.801, 22.086], [7.671, 7.772, 16.758], [7.694, 4.301, 16.741], [2.863, 4.304, 22.15], [4.012, 6.051, 21.719], [10.252, 6.067, 17.997], [5.263, 9.546, 20.126], [2.529, 0.651, 14.645], [4.964, 9.505, 13.815], [7.999, 4.122, 14.561], [0.019, 6.046, 20.136], [1.172, 0.831, 18.412], [0.054, 0.795, 22.089], [7.786, 9.548, 20.332], [10.163, 2.665, 14.687], [5.017, 6.784, 14.686], [3.128, 9.499, 14.18], [8.506, 8.369, 11.353], [6.408, 7.801, 18.424], [7.823, 10.074, 12.69], [10.209, 9.526, 14.564], [6.716, 9.624, 14.351], [9.27, 6.396, 14.192], [2.652, 7.848, 14.706], [1.074, 9.533, 16.474], [5.082, 1.948, 14.709], [3.889, 7.784, 18.169], [8.833, 9.593, 16.437], [9.149, 0.795, 18.3]]}, "run_times": ["melt and quench of 2 cells with the learned potential PET-MAD, 64 runs (159 atoms): 2,550 to 6,234 s each on 4 vCPUs (AMD EPYC, Intel Xeon).", "r²SCAN relaxation, 128 runs (159 atoms): 99 to 938 s each on 16 vCPUs (AMD EPYC, Intel Xeon).", "HSE06 single point, 4 runs (159 atoms): 542 to 815 s each on 16 vCPUs (AMD EPYC, Intel Xeon)."]}